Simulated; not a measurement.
{"formula": "KSbTe2S6", "space_group": "R3", "property": "orbital make-up of the electronic states", "method": {"name": "r²SCAN+rVV10, with Löwdin's projections of the states", "program": "our DFT code", "known_error": "In our tests on 61 crystals, our DFT code and VASP agreed within 0.05 eV on a centre and 1 point on a share nine times in ten, but another choice of orbitals often changes a share by 10 to 60% of itself, and typically moves a centre by 0.1 eV, or by 0.3 for an early metal's d and 0.7 for a metal's p."}, "notes": ["Our DFT code projects the states on free atoms' orbitals, made orthogonal by Löwdin's method, and our own script averages over energy, so counts and shares are approximate.", "A shell's centre is the mean energy of the middle 80% of its filled states, over all its element's atoms, and its marks are the means around their 10% and 90% points. Its count includes its share of the bonds, so a formally empty shell has one too.", "Energies are from the valence-band top, and states are counted down to −17 eV. A shell may have gaps between its marks, so its centre is a mean and needn't be a level. Weight in a distant band can pull a mark far out, and the centre too.", "The shares of the highest filled and the lowest empty state are means over any states that are degenerate with them. Those within 0.3 eV can differ, since a flatter band nearby can outweigh that state.", "The rest of the states lies in shells that aren't named, such as most elements' outer s, or in no orbital, as between the atoms. Most metals' empty p shells aren't projected on, so their neighbours' counts and shares take in part of that weight.", "These states are calculated without spin–orbit coupling, which would split Sb 5p and Te 5p.", "The remaining notes are on the crystal's structure and ground state.", "The gap in r²SCAN+rVV10 is typically 20 to 30% too narrow, by our tests.", "With spin–orbit coupling a gap in r²SCAN+rVV10 is usually too narrow, so it needn't be nearer the real one than the gap without."], "values": {"filled_shells": {"K 3p": {"electrons_per_atom": 6.0, "centre_eV": -13.15, "lower_mark_eV": -13.3, "upper_mark_eV": -12.8}, "Sb 5s": {"electrons_per_atom": 1.9, "centre_eV": -8.03, "lower_mark_eV": -13.0, "upper_mark_eV": -0.7}, "Sb 5p": {"electrons_per_atom": 2.3, "centre_eV": null, "lower_mark_eV": null, "upper_mark_eV": -2.1}, "Te 5s": {"electrons_per_atom": 1.8, "centre_eV": -11.91, "lower_mark_eV": -15.1, "upper_mark_eV": -3.9}, "Te 5p": {"electrons_per_atom": 3.1, "centre_eV": null, "lower_mark_eV": null, "upper_mark_eV": -2.4}, "S 3p": {"electrons_per_atom": 4.7, "centre_eV": -2.42, "lower_mark_eV": -5.9, "upper_mark_eV": -0.8}}, "shares_within_0.3_eV_of_the_valence_band_top_percent": {"S 3p": 73, "Sb 5s": 12, "Te 5p": 6, "Te 5s": 3, "Sb 5p": 2, "the rest": 4}, "shares_within_0.3_eV_of_the_conduction_band_bottom_percent": {"Te 5p": 40, "S 3p": 33, "Sb 5p": 9, "Te 5s": 2, "Sb 5s": 1, "the rest": 15}, "shares_of_the_highest_filled_state_percent": {"S 3p": 65, "Te 5p": 14, "Te 5s": 13, "Sb 5s": 3, "the rest": 5}, "shares_of_the_lowest_empty_state_percent": {"Te 5p": 42, "S 3p": 31, "Sb 5p": 9, "Te 5s": 1, "Sb 5s": 1, "the rest": 15}}, "structure": {"cell": {"a": 6.855, "c": 21.112}, "sites": [["K", "3a", 0, 0, 0], ["Sb", "3a", 0, 0, 0.4704], ["Te", "3a", 0, 0, 0.26], ["Te", "3a", 0, 0, 0.7893], ["S", "9b", 0.0043, 0.4313, 0.0604], ["S", "9b", 0.0287, 0.691, 0.8835]], "relaxed_in": "r²SCAN+rVV10", "starting_structure": "a calculated one from the Alexandria database"}, "ground_state": {"method": "r²SCAN+rVV10", "program": "our DFT code", "energy_above_hull_meV_per_atom": 59, "magnetic_order": "none"}, "notes_on_the_results": {"notes": ["Part of Sb 5p lies far down, among the s bands, which pull its lower mark down to −12.3 eV, and can pull its centre too, which comes out at −4.58 eV, so neither is given as a value.", "Part of Te 5p lies far down, among the s bands, which pull its lower mark down to −12.4 eV, and can pull its centre too, which comes out at −5.31 eV, so neither is given as a value.", "The highest energy at which K 3p holds most of the states is −13.00 eV, with no empty range between that and the next filled states."]}, "run_times": {"this_property": ["Our DFT code, r²SCAN+rVV10 single point with density of states (10 atoms, 5×5×5 k-mesh, 10×10×10 k-mesh for the density of states): 22 s on 16 vCPUs (AMD EPYC)."]}}